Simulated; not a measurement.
{"formula": "LaIrP", "space_group": "P2_13", "property": "orbital make-up of the electronic states", "method": {"name": "r²SCAN, with Löwdin's projections of the states", "program": "our DFT code", "known_error": "In our tests on 61 crystals, our DFT code and VASP agreed within 0.05 eV on a centre and 1 point on a share nine times in ten, but another choice of orbitals often changes a share by 10 to 60% of itself, and typically moves a centre by 0.1 eV, or by 0.3 for an early metal's d and 0.7 for a metal's p."}, "notes": ["Our DFT code projects the states on free atoms' orbitals, made orthogonal by Löwdin's method, and our own script averages over energy, so counts and shares are approximate.", "A shell's centre is the mean energy of the middle 80% of its filled states, over all its element's atoms, and its marks are the means around their 10% and 90% points. Its count includes its share of the bonds, so a formally empty shell has one too.", "Energies are from the Fermi level, and states are counted down to −12 eV, or −17 for La 5d and P 3p. A shell may have gaps between its marks, so its centre is a mean and needn't be a level. Weight in a distant band can pull a mark far out, and the centre too.", "Densities of states are of both spins, and are converged to about 5%, except beside narrow peaks and in dips. Those at the Fermi level are averaged over about 0.1 eV, so beside a steep edge they take in its tail.", "The rest of the states lies in shells that aren't named, such as most elements' outer s, or in no orbital, as between the atoms. Most metals' empty p shells aren't projected on, so their neighbours' counts and shares take in part of that weight.", "The d shell of La is wide enough to take in part of the neighbours' states, so its weight in the filled states and at the Fermi level can be too high.", "The f shell of La is empty in the free atom, so its count is mixed in from other states, and its weight in the filled states and at the Fermi level depends much on the projection.", "These states are calculated without spin–orbit coupling, which would split Ir 5d."], "values": {"filled_shells": {"La 5d": {"electrons_per_atom": 2.1, "centre_eV": -2.79, "lower_mark_eV": null, "upper_mark_eV": -0.5}, "La 4f": {"electrons_per_atom": 0.2, "centre_eV": -2.1, "lower_mark_eV": -5.6, "upper_mark_eV": -0.3}, "Ir 5d": {"electrons_per_atom": 8.1, "centre_eV": -3.13, "lower_mark_eV": -5.7, "upper_mark_eV": -1.4}, "P 3p": {"electrons_per_atom": 3.5, "centre_eV": -4.56, "lower_mark_eV": -6.4, "upper_mark_eV": -1.4}}, "states_at_the_fermi_level_per_eV_per_atom": 0.43, "mean_states_per_eV_per_atom_in_ranges_from_the_fermi_level": {"−1.5 to 0 eV": 0.47, "−0.3 to 0 eV": 0.52, "0 to 0.3 eV": 0.41, "0 to 1.5 eV": 0.56}, "shares_at_the_fermi_level_percent": {"La 5d": 41, "Ir 5d": 28, "P 3p": 14, "La 4f": 5, "the rest": 12}, "states_at_the_fermi_level_per_eV_per_atom_of_its_element": {"La 5d": 0.52, "La 4f": 0.064, "Ir 5d": 0.37, "P 3p": 0.18}}, "structure": {"cell": {"a": 6.31}, "sites": [["La", "4a", 0.0979, 0.0979, 0.0979], ["Ir", "4a", 0.4168, 0.4168, 0.4168], ["P", "4a", 0.8255, 0.8255, 0.8255]], "relaxed_in": "r²SCAN", "starting_structure": "a calculated one from the Alexandria database"}, "ground_state": {"method": "r²SCAN", "program": "our DFT code", "energy_above_hull_meV_per_atom": 0, "magnetic_order": "none"}, "notes_on_the_results": {"notes": ["Part of La 5d lies far down, among the s bands, which pull its lower mark down to −7.9 eV, so that isn't given as a value.", "Within 1.5 eV of the Fermi level the density of states, per eV and atom and averaged over about 0.1 eV, is highest (1.01) at the lower end of that range. Within 1.5 eV of the Fermi level it is lowest (0.21) at −0.70 eV."]}, "run_times": {"this_property": ["Our DFT code, r²SCAN single point with density of states (12 atoms, 6×6×6 k-mesh, 11×11×11 k-mesh for the density of states): 23 s on 16 vCPUs (AMD EPYC)."]}}